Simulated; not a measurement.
{"material": "amorphous In₀.₉Er₀.₁O₁.₅ on monolayer WS₂", "family": "amorphous insulators on monolayer channels", "design": {"channel": "WS2", "host": "In", "guest": "Er", "share": 0.1, "nitrogen": 0}, "what": "one cell of amorphous In₀.₉Er₀.₁O₁.₅", "formula": "Er5In41O69", "method": "Quenched from the melt with the learned potential PET-MAD, which also gave the vibrations, and relaxed with its cell in r²SCAN (our DFT code). The gap with vibrations is from one snapshot, so its difference from the gap at rest is noisy. A gap is at Γ. It passes over one filled level for every 20 anions, and up to as many empty ones that are spread over fewer than ten atoms. The optical permittivity is from r²SCAN in VASP.", "check_against_measurements": {"summary": "This method failed its check, against 20 barriers for holes by photoemission on MoS₂ and WS₂ of one or more layers. A change of insulator was 1.31 eV off (root mean square), where 0.5 was allowed and predicting no change gives 1.28. The values were 1.0 eV off, and the worst, one each of TiO₂ and ZnO, 2.5 eV. Three changes of channel on silica were 0.95 eV off, against 0.57. Six conduction edges by internal photoemission were from 0.4 eV too low to 1.4 eV too high. These figures are from before hydrogen was tethered to the anions in the melt. The channel's gap, which the barrier for electrons subtracts, is unchecked, as are the density, the permittivity and the bonds.", "properties": {}}, "known_limit": "Where our DFT code holds a lanthanide's 4f shell in the core, it uses pslibrary's PAW files with an added f projector. That projector was set by agreement with VASP, so a repeat in VASP isn't wholly independent.", "caveats": ["The learned potential treated Er as Y. DFT has Er with its 4f shell in the core, so the edges leave out any 4f levels.", "By our own rule, a cell is partly crystallised if its cations' strongest Bragg peak is over half a perfect crystal's. Glassy ones have 0.15 to 0.4 of it, and some lie between.", "The hybrid's gaps of these glasses can miss those of real films by about 2 eV either way. Silica's is 9.9 eV against a measured 8.9 (Afanas'ev and Stesmans, 2000)."], "quench_ps": 14.1, "partly_crystallised": false, "density_g_cm3": 6.923, "optical_permittivity_zz": 4.448, "gap_ev": {"r2scan": 1.409, "hse06": 2.361, "dielectric_dependent_pbe0": 2.857, "dielectric_dependent_pbe0_with_vibrations": 2.718}, "cations": {"Er": {"anions_around": 6.6, "median_bond_angstrom": 2.302}, "In": {"anions_around": 5.39, "median_bond_angstrom": 2.149}}, "largest_force_left_ev_angstrom": 0.018, "structure_from_learned_potential": {"lattice_angstrom": [[11.727, 0.0, 0.0], [0.0, 11.727, 0.0], [0.0, 0.0, 11.727]], "sites_fractional": [["O", 0.6428, 0.5692, 0.8331], ["O", 0.4292, 0.8188, 0.3041], ["O", 0.2304, 0.4125, 0.0035], ["O", 0.8809, 0.2078, 0.2159], ["In", 0.9268, 0.961, 0.3934], ["O", 0.6876, 0.7385, 0.6053], ["O", 0.9295, 0.6692, 0.6141], ["In", 0.4748, 0.6386, 0.8574], ["In", 0.7358, 0.6468, 0.9777], ["In", 0.7677, 0.2662, 0.3625], ["O", 0.0215, 0.8902, 0.8263], ["Er", 0.2018, 0.8782, 0.3353], ["In", 0.3368, 0.1177, 0.442], ["O", 0.0919, 0.6549, 0.9768], ["In", 0.3908, 0.0843, 0.7547], ["O", 0.0585, 0.8461, 0.4598], ["In", 0.6567, 0.3947, 0.7696], ["In", 0.7694, 0.6275, 0.7095], ["In", 0.1262, 0.3557, 0.1545], ["In", 0.1092, 0.6808, 0.527], ["O", 0.0706, 0.0425, 0.3264], ["O", 0.8783, 0.9706, 0.2071], ["O", 0.6194, 0.7598, 0.0736], ["O", 0.9987, 0.3505, 0.0045], ["In", 0.0077, 0.6713, 0.1451], ["In", 0.4822, 0.286, 0.2843], ["O", 0.4089, 0.265, 0.1094], ["O", 0.1304, 0.7795, 0.6728], ["O", 0.5415, 0.9064, 0.5422], ["O", 0.8344, 0.7348, 0.8432], ["O", 0.8129, 0.4571, 0.7182], ["Er", 0.3734, 0.3124, 0.9152], ["O", 0.7823, 0.4198, 0.2727], ["In", 0.8171, 0.7147, 0.4783], ["In", 0.5102, 0.69, 0.2047], ["O", 0.9045, 0.6959, 0.3062], ["In", 0.3021, 0.7907, 0.7055], ["In", 0.6382, 0.5108, 0.3663], ["O", 0.4426, 0.1132, 0.5864], ["O", 0.7372, 0.477, 0.0344], ["O", 0.3237, 0.737, 0.8775], ["O", 0.6039, 0.3382, 0.4225], ["O", 0.7674, 0.9905, 0.7421], ["O", 0.3012, 0.0342, 0.2764], ["In", 0.0149, 0.7152, 0.8017], ["In", 0.5619, 0.9043, 0.9691], ["O", 0.0446, 0.5281, 0.4578], ["O", 0.9927, 0.4938, 0.177], ["O", 0.6488, 0.9668, 0.2389], ["O", 0.4884, 0.5949, 0.4327], ["In", 0.2025, 0.4186, 0.4131], ["In", 0.4096, 0.5319, 0.5789], ["In", 0.637, 0.9941, 0.4236], ["In", 0.1501, 0.0051, 0.8926], ["O", 0.2628, 0.9596, 0.7392], ["In", 0.6305, 0.8823, 0.6983], ["O", 0.3621, 0.2996, 0.4249], ["O", 0.4359, 0.6817, 0.6729], ["O", 0.5791, 0.7879, 0.8416], ["O", 0.5402, 0.016, 0.8163], ["Er", 0.9757, 0.4419, 0.6252], ["In", 0.3021, 0.0995, 0.0911], ["O", 0.0844, 0.3116, 0.3235], ["Er", 0.6869, 0.1426, 0.8562], ["O", 0.7235, 0.9899, 0.9882], ["O", 0.297, 0.1312, 0.9117], ["O", 0.1887, 0.0994, 0.5372], ["O", 0.45, 0.4868, 0.9545], ["O", 0.6581, 0.6748, 0.2932], ["O", 0.2063, 0.9383, 0.0436], ["O", 0.8926, 0.2874, 0.5048], ["O", 0.0642, 0.5558, 0.7561], ["O", 0.5667, 0.2927, 0.8941], ["In", 0.7458, 0.0985, 0.1426], ["In", 0.237, 0.7608, 0.0359], ["In", 0.916, 0.5157, 0.3405], ["In", 0.0111, 0.085, 0.1595], ["O", 0.5231, 0.4588, 0.2047], ["O", 0.0754, 0.3382, 0.7845], ["In", 0.6076, 0.3542, 0.0638], ["In", 0.3611, 0.4884, 0.1144], ["O", 0.2873, 0.806, 0.5018], ["In", 0.1833, 0.2343, 0.6837], ["O", 0.7839, 0.5405, 0.4699], ["In", 0.985, 0.2169, 0.8827], ["O", 0.7593, 0.1107, 0.4501], ["O", 0.8615, 0.737, 0.0702], ["O", 0.757, 0.2325, 0.0148], ["In", 0.8212, 0.1543, 0.6179], ["In", 0.0962, 0.9611, 0.6308], ["O", 0.517, 0.4253, 0.6574], ["In", 0.0466, 0.1922, 0.447], ["O", 0.9601, 0.0521, 0.55], ["O", 0.2491, 0.4545, 0.2431], ["In", 0.0964, 0.4756, 0.9069], ["O", 0.976, 0.0617, 0.9775], ["O", 0.8449, 0.2104, 0.7838], ["O", 0.7771, 0.8715, 0.4108], ["O", 0.1489, 0.7622, 0.2012], ["In", 0.4712, 0.9782, 0.2384], ["O", 0.1209, 0.3272, 0.5519], ["O", 0.5015, 0.1072, 0.362], ["O", 0.6388, 0.2355, 0.2075], ["In", 0.5168, 0.2709, 0.5684], ["In", 0.4599, 0.7645, 0.4767], ["Er", 0.7673, 0.8098, 0.2136], ["O", 0.6561, 0.2297, 0.6758], ["O", 0.4512, 0.9945, 0.0678], ["O", 0.3472, 0.2658, 0.7343], ["In", 0.8621, 0.9257, 0.8899], ["O", 0.1473, 0.1833, 0.1071], ["O", 0.0847, 0.1055, 0.7594], ["O", 0.3719, 0.6656, 0.1059], ["O", 0.2472, 0.5495, 0.5295], ["In", 0.8564, 0.3656, 0.1109]]}, "structure_after_r2scan": {"lattice_angstrom": [[12.017, 0.097, 0.048], [0.097, 11.506, 0.061], [0.048, 0.061, 11.533]], "sites_fractional": [["O", 0.6401, 0.5618, 0.8272], ["O", 0.434, 0.8197, 0.3105], ["O", 0.233, 0.4171, 0.9922], ["O", 0.8753, 0.2102, 0.2258], ["In", 0.9513, 0.9135, 0.3749], ["O", 0.6701, 0.729, 0.6123], ["O", 0.9152, 0.7017, 0.6029], ["In", 0.4771, 0.6347, 0.85], ["In", 0.7242, 0.6631, 0.9677], ["In", 0.7827, 0.2714, 0.3769], ["O", 0.0208, 0.8789, 0.8533], ["Er", 0.2234, 0.8667, 0.3358], ["In", 0.3381, 0.1268, 0.4394], ["O", 0.0895, 0.6506, 0.9703], ["In", 0.3947, 0.084, 0.7597], ["O", 0.0868, 0.8247, 0.4537], ["In", 0.6499, 0.392, 0.7592], ["In", 0.7775, 0.6172, 0.6994], ["In", 0.1207, 0.3617, 0.1502], ["In", 0.0869, 0.661, 0.5454], ["O", 0.0805, 0.0219, 0.3172], ["O", 0.8794, 0.9699, 0.2028], ["O", 0.6187, 0.7639, 0.0884], ["O", 0.9967, 0.3668, 0.0096], ["In", 0.0031, 0.6856, 0.1361], ["In", 0.4875, 0.2896, 0.275], ["O", 0.3905, 0.2802, 0.1177], ["O", 0.1318, 0.7759, 0.6778], ["O", 0.5548, 0.9131, 0.5468], ["O", 0.8318, 0.7241, 0.8363], ["O", 0.8119, 0.4442, 0.715], ["Er", 0.3765, 0.3113, 0.9187], ["O", 0.7843, 0.4272, 0.281], ["In", 0.7849, 0.7251, 0.4738], ["In", 0.5104, 0.6813, 0.2167], ["O", 0.9042, 0.7196, 0.3044], ["In", 0.3026, 0.7868, 0.7004], ["In", 0.639, 0.5133, 0.3719], ["O", 0.4361, 0.1192, 0.5879], ["O", 0.7367, 0.4982, 0.0435], ["O", 0.3254, 0.7261, 0.8745], ["O", 0.6094, 0.3363, 0.4093], ["O", 0.7745, 0.9833, 0.7502], ["O", 0.3059, 0.0342, 0.277], ["In", 0.0081, 0.7133, 0.8007], ["In", 0.561, 0.9102, 0.976], ["O", 0.0292, 0.5092, 0.4716], ["O", 0.9826, 0.5083, 0.1823], ["O", 0.6497, 0.9804, 0.2361], ["O", 0.4865, 0.5968, 0.4274], ["In", 0.1947, 0.4124, 0.412], ["In", 0.4008, 0.5165, 0.5657], ["In", 0.6415, 0.0014, 0.4212], ["In", 0.1459, 0.0036, 0.8893], ["O", 0.2699, 0.9582, 0.7454], ["In", 0.6376, 0.8822, 0.7073], ["O", 0.3594, 0.3096, 0.4112], ["O", 0.4322, 0.6668, 0.6685], ["O", 0.5879, 0.7813, 0.8564], ["O", 0.5467, 0.0166, 0.8174], ["Er", 0.9712, 0.4028, 0.6318], ["In", 0.2937, 0.0995, 0.0945], ["O", 0.0874, 0.3003, 0.3195], ["Er", 0.6949, 0.1443, 0.8559], ["O", 0.7209, 0.9938, 0.9941], ["O", 0.2983, 0.1351, 0.9136], ["O", 0.1934, 0.0881, 0.5267], ["O", 0.4563, 0.4856, 0.9634], ["O", 0.6629, 0.6908, 0.3137], ["O", 0.2118, 0.938, 0.0395], ["O", 0.9035, 0.2676, 0.5095], ["O", 0.0494, 0.5513, 0.7372], ["O", 0.5704, 0.2908, 0.9002], ["In", 0.7474, 0.1122, 0.1393], ["In", 0.2379, 0.7571, 0.033], ["In", 0.9115, 0.5328, 0.3467], ["In", 0.0109, 0.0846, 0.1623], ["O", 0.5209, 0.4823, 0.2073], ["O", 0.0656, 0.3265, 0.7894], ["In", 0.5982, 0.3922, 0.0508], ["In", 0.3514, 0.4893, 0.1188], ["O", 0.3094, 0.8277, 0.513], ["In", 0.1843, 0.2245, 0.6935], ["O", 0.7793, 0.5441, 0.4785], ["In", 0.9614, 0.2236, 0.9009], ["O", 0.7229, 0.1369, 0.4825], ["O", 0.8583, 0.7651, 0.0575], ["O", 0.7943, 0.2355, 0.0004], ["In", 0.8358, 0.118, 0.6216], ["In", 0.1098, 0.9521, 0.6161], ["O", 0.5205, 0.4152, 0.6363], ["In", 0.0527, 0.1736, 0.4415], ["O", 0.9638, 0.0264, 0.5305], ["O", 0.2278, 0.4707, 0.2397], ["In", 0.0987, 0.4743, 0.8952], ["O", 0.9789, 0.0606, 0.9818], ["O", 0.8511, 0.2048, 0.7724], ["O", 0.7819, 0.8897, 0.4094], ["O", 0.1466, 0.764, 0.1969], ["In", 0.4738, 0.9805, 0.2404], ["O", 0.1235, 0.3117, 0.553], ["O", 0.5029, 0.116, 0.3603], ["O", 0.6318, 0.2532, 0.1718], ["In", 0.5442, 0.2513, 0.5565], ["In", 0.4734, 0.7669, 0.4905], ["Er", 0.76, 0.8222, 0.2096], ["O", 0.6554, 0.2228, 0.6885], ["O", 0.4502, 0.0055, 0.0689], ["O", 0.3388, 0.2753, 0.7403], ["In", 0.8671, 0.9157, 0.9199], ["O", 0.1404, 0.1861, 0.1023], ["O", 0.081, 0.0895, 0.7442], ["O", 0.3709, 0.6695, 0.1144], ["O", 0.2409, 0.5501, 0.5223], ["In", 0.852, 0.3783, 0.1149]]}, "run_times": ["r²SCAN and HSE06 on the channel in our DFT code, 2 runs (3 to 12 atoms): 22 to 28 s each on 16 vCPUs (AMD EPYC, Intel Xeon).", "melt, quench and vibrations of the glass with PET-MAD, 6 runs (115 atoms): 1,859 to 2,438 s each on 4 vCPUs (AMD EPYC).", "r²SCAN relaxation of the glass in our DFT code, 6 runs (115 atoms): 182 to 419 s each on 16 vCPUs (AMD EPYC).", "levels of the glass in our DFT code, once with HSE06 and twice with dielectric-dependent PBE0, 6 runs (115 atoms): 327 to 996 s each on 16 vCPUs (AMD EPYC, Intel Xeon).", "melt and quench of the film with PET-MAD, 16 runs (137 atoms): 881 to 2,602 s each on 4 vCPUs (AMD EPYC, Intel Xeon).", "relaxation of the sheet on the film with PET-MAD and D3, 16 runs (173 atoms): 223 to 581 s each on 4 vCPUs (AMD EPYC, Intel Xeon).", "r²SCAN+rVV10 relaxation of the stack in our DFT code, 16 runs (173 atoms): 62 to 186 s each on 16 vCPUs (AMD EPYC, Intel Xeon)."]}